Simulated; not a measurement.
{"material": "amorphous SiO₂/largely crystalline HfO₂ with an oxide layer of 50% Sc and 50% Tc", "family": "dipole layers between amorphous silica and largely crystalline hafnia", "design": {"dopant": "Sc", "codopant": "Tc", "share": 50}, "added_cations_1e14_per_cm2": {"Sc": 3.63, "Tc": 3.63}, "method": "Learned potentials made this structure. NEP89 quenched the two films, and PET-MAD relaxed them, and then, with every mass set to 25 u, melted the middle of the stack at 5000 K, held it at 3200 K for 4.5 ps, cooled it to 1400 K in 9 ps and then to 100 K, and relaxed it. r²SCAN at 500 eV (PAW, Γ point, dipole correction) then relaxed it for up to 12 steps, towards 0.12 eV/Å. Atoms tagged 0 stayed where the potentials put them, and those tagged 2 moved as one body. The undoped stacks' and crystalline oxides' values were calculated beforehand in the DFT code, with the same PAW files. A threshold shift is the vacuum step of a blank, which is the same stack with a layer of HfO₂, less this stack's. In trials with Tc alone, no chain of bonds joined the silica to the hafnia in 8 of 11 cells. The shift of such a cell is that of two separate faces with the oxide between them, and not of a bonded gate stack.", "check_against_measurements": "This method missed its check: for six elements, differences between mean shifts were 0.32 V off, where 0.25 was allowed and predicting no change gives 0.44. That supports a large change's direction, and not its size. The other quantities are unchecked. Measured with Sc alone, in other stacks: −0.05 V for a whole film of its oxide, with fixed charge taken out (Adachi et al., ECS Transactions 11(4), 157, 2007). No measured shift was compared for Tc.", "limits": "There is no silicon channel, gate metal or fixed charge, and the layer was put at the interface by hand. The potentials have no explicit long-range electrostatics. PET-MAD's energies favour large dipoles more than r²SCAN's do, so it probably exaggerates differences between layers. The slab's free faces can set its gap. The melt's height is fixed by an assumed volume for each oxide, which the added thickness mostly repeats.", "note": "This is one small glass. Its step scatters from glass to glass by 0.6 to 1.2 V, depending on the layer, so only the mean of many is a prediction. A state's shares are as the DFT code divides it among the atoms, and another division would give other shares.", "zero_of_the_shifts": "The blank only adds HfO₂ to HfO₂, which should shift nothing, yet its vacuum step lies 0.26 ± 0.05 V from that of the stack with no layer, for an unknown cause. So the zero of these shifts is unsure by about that much, and those from the blank were mostly more negative than the measured ones. This layer's mean shift is negative from the blank and positive from the stack with no layer, so the calculation doesn't show which way it moves a threshold.", "threshold_shift_of_all_cells_V": {"mean": -0.241, "standard_error": 0.084, "cells": 105, "mean_from_the_stack_with_no_layer": 0.039}, "r2SCAN": {"vacuum_step_hafnia_less_silica_eV": -0.34, "slab_gap_eV": 0.321, "highest_filled_state_shares": {"Si": 0.0, "O": 0.96, "Hf": 0.04, "Tc": 0.0, "Sc": 0.0}, "lowest_empty_state_shares": {"Si": 0.01, "O": 0.45, "Hf": 0.01, "Tc": 0.51, "Sc": 0.03}, "threshold_shift_V": -1.512, "largest_force_left_eV_per_angstrom": 0.363, "dopants": {"Sc": {"effective_coordination_number": 4.61, "oxygen_bond_angstrom": 2.052, "share_of_its_oxygens_on_Si": 0.14, "share_of_its_oxygens_on_Hf": 0.67}, "Tc": {"effective_coordination_number": 4.08, "oxygen_bond_angstrom": 1.742, "share_of_its_oxygens_on_Si": 0.11, "share_of_its_oxygens_on_Hf": 0.39}}, "Si_O_Si_bridges": 45, "oxygens_on_one_Si": 6, "O_O_bonds": 0}, "structure_from_the_learned_potentials": {"cell_angstrom": [10.5, 10.5, 31.0], "elements": "Si Si Si O O O O O Si O O O O O O O O O Si O Si O O O Si O O O O O Si O Si O O Si Si O Si Si Si O O O Si O O O Si O O Si O Si Si O O O O O O O O Si O O O Si Si O Si Si Hf O O Hf Hf O Hf O O O O O O Hf O Hf O Hf Hf O O Hf Hf O O O O Hf O O Hf O O O O Hf Hf Hf O Hf O O O O O Hf O O O O O Hf O Hf Hf O Hf O O O Hf O Hf O O O O O Hf O O O O O O O O Tc O Sc O O O Sc O O O O O O Tc Tc O O Sc Tc O O Sc O", "tags": "1010001100100101101101001010101101011000111101100110110100011001010110001221222122211212222212121222111211211122111121211121212211112222212111211111111111111111111111111111", "positions_angstrom": [[4.966, 6.511, 11.14], [5.356, 6.507, 6.096], [5.5, 1.69, 9.389], [4.18, 5.397, 5.935], [1.628, 4.806, 5.863], [1.114, 8.47, 8.03], [4.699, 2.699, 10.364], [5.912, 5.162, 16.992], [8.049, 5.33, 6.307], [6.78, 2.412, 8.76], [9.629, 9.676, 12.496], [6.089, 2.103, 6.244], [2.906, 4.525, 8.159], [1.228, 9.822, 15.332], [0.042, 10.028, 6.231], [4.358, 0.996, 12.17], [4.147, 3.377, 14.871], [6.75, 5.894, 5.502], [2.907, 5.589, 9.401], [6.276, 6.096, 12.001], [1.043, 8.726, 6.437], [5.432, 7.694, 10.078], [2.514, 9.02, 5.878], [9.442, 9.755, 8.564], [0.836, 1.768, 9.71], [4.476, 9.098, 7.782], [1.625, 10.452, 12.712], [7.927, 3.803, 6.816], [7.696, 8.116, 13.005], [8.487, 1.21, 7.013], [0.238, 4.681, 10.779], [2.399, 1.435, 10.179], [0.017, 8.71, 9.187], [10.482, 4.7, 12.363], [3.513, 2.834, 6.222], [0.401, 10.19, 11.683], [5.645, 0.052, 11.771], [0.571, 7.324, 5.777], [4.574, 1.642, 6.595], [4.758, 7.742, 8.616], [2.279, 10.162, 14.186], [10.45, 0.98, 10.817], [5.826, 0.307, 10.176], [3.178, 0.934, 14.688], [0.358, 5.767, 6.216], [0.634, 3.301, 10.028], [0.806, 9.112, 10.54], [5.62, 6.753, 7.678], [9.351, 6.058, 8.742], [1.541, 5.608, 10.288], [9.322, 5.037, 9.987], [4.083, 9.208, 6.201], [4.212, 5.305, 10.368], [4.386, 8.108, 13.284], [9.804, 0.37, 7.435], [9.601, 7.447, 9.504], [4.896, 7.964, 5.476], [0.142, 5.61, 7.837], [4.504, 1.344, 8.2], [7.162, 0.186, 12.337], [5.5, 7.315, 14.186], [0.369, 1.413, 8.14], [4.37, 0.25, 5.777], [3.51, 2.014, 11.221], [9.456, 5.36, 5.481], [2.676, 5.417, 13.864], [3.315, 7.041, 8.782], [8.153, 9.633, 13.097], [6.851, 6.784, 13.388], [8.207, 6.273, 7.628], [3.06, 4.377, 6.536], [7.349, 2.369, 7.224], [3.849, 1.68, 16.407], [9.785, 5.183, 25.467], [6.289, 7.99, 25.523], [0.179, 8.197, 18.994], [1.039, 9.141, 25.092], [9.787, 10.433, 25.468], [8.036, 3.891, 25.096], [6.152, 6.991, 21.836], [1.037, 7.671, 23.701], [1.036, 5.147, 23.509], [2.786, 5.184, 25.463], [8.626, 3.451, 20.841], [0.472, 3.42, 18.117], [2.787, 1.308, 23.993], [4.154, 10.249, 17.163], [8.039, 9.14, 25.096], [6.284, 2.741, 25.524], [6.286, 1.304, 23.998], [1.037, 3.891, 25.091], [8.035, 2.42, 23.71], [1.824, 8.066, 18.033], [2.788, 6.558, 23.993], [10.26, 1.433, 18.172], [4.546, 10.397, 23.51], [6.196, 10.469, 19.612], [2.788, 7.994, 25.518], [4.542, 5.148, 23.511], [4.538, 3.891, 25.094], [2.805, 0.939, 21.907], [1.066, 1.345, 19.756], [1.093, 5.529, 21.286], [8.038, 7.67, 23.707], [0.095, 9.979, 17.976], [9.156, 7.159, 17.983], [8.036, 5.144, 23.513], [2.392, 2.868, 19.231], [1.016, 0.194, 21.409], [6.047, 10.279, 17.703], [4.54, 7.672, 23.705], [9.785, 1.305, 23.996], [2.776, 6.515, 21.766], [9.722, 0.95, 21.86], [3.372, 5.017, 19.406], [6.056, 4.125, 21.467], [8.036, 10.395, 23.514], [7.998, 0.345, 20.922], [6.286, 5.181, 25.47], [9.828, 6.425, 21.881], [8.247, 10.206, 14.637], [0.05, 5.562, 15.772], [1.036, 10.397, 23.509], [4.605, 0.45, 21.057], [9.79, 7.993, 25.519], [4.458, 7.139, 20.849], [4.541, 9.141, 25.094], [1.035, 2.42, 23.702], [10.23, 5.257, 17.643], [0.552, 6.087, 19.404], [6.342, 1.13, 21.85], [7.59, 5.938, 19.93], [6.288, 6.555, 23.997], [4.538, 2.422, 23.704], [9.786, 6.556, 23.995], [6.288, 10.431, 25.472], [2.788, 10.434, 25.462], [5.919, 1.657, 16.82], [2.785, 2.744, 25.517], [8.463, 8.949, 20.549], [7.198, 6.66, 17.925], [4.168, 9.016, 20.709], [9.788, 2.743, 25.521], [1.589, 3.734, 20.845], [6.564, 3.284, 18.965], [3.959, 1.765, 19.703], [3.83, 7.077, 12.165], [2.113, 1.436, 17.402], [1.36, 3.263, 14.747], [4.182, 5.327, 17.822], [8.312, 4.759, 17.702], [8.11, 7.317, 21.492], [6.926, 2.001, 14.274], [9.693, 1.833, 13.684], [5.19, 9.148, 12.351], [7.118, 3.433, 16.781], [8.772, 1.387, 16.602], [3.743, 3.547, 17.484], [0.862, 8.908, 20.709], [6.722, 8.467, 17.306], [2.801, 3.105, 12.225], [3.239, 6.201, 16.799], [7.225, 4.182, 20.279], [8.471, 1.582, 14.81], [3.255, 8.841, 14.121], [8.592, 3.485, 15.361], [9.565, 4.883, 14.218], [2.744, 3.762, 13.928], [5.23, 6.598, 18.946], [7.814, 5.815, 14.19], [1.992, 9.771, 17.122], [8.684, 1.221, 19.296]]}, "structure_after_r2SCAN": {"cell_angstrom": [10.5, 10.5, 31.0], "elements": "Si Si Si O O O O O Si O O O O O O O O O Si O Si O O O Si O O O O O Si O Si O O Si Si O Si Si Si O O O Si O O O Si O O Si O Si Si O O O O O O O O Si O O O Si Si O Si Si Hf O O Hf Hf O Hf O O O O O O Hf O Hf O Hf Hf O O Hf Hf O O O O Hf O O Hf O O O O Hf Hf Hf O Hf O O O O O Hf O O O O O Hf O Hf Hf O Hf O O O Hf O Hf O O O O O Hf O O O O O O O O Tc O Sc O O O Sc O O O O O O Tc Tc O O Sc Tc O O Sc O", "tags": "1010001100100101101101001010101101011000111101100110110100011001010110001221222122211212222212121222111211211122111121211121212211112222212111211111111111111111111111111111", "positions_angstrom": [[4.926, 6.564, 11.146], [5.356, 6.507, 6.096], [5.491, 1.697, 9.398], [4.18, 5.397, 5.935], [1.628, 4.806, 5.863], [1.114, 8.47, 8.03], [4.687, 2.694, 10.394], [4.848, 5.096, 17.091], [8.049, 5.33, 6.307], [6.78, 2.412, 8.76], [9.515, 9.745, 12.434], [6.089, 2.103, 6.244], [2.906, 4.525, 8.159], [0.94, 9.496, 15.191], [0.042, 10.028, 6.231], [4.268, 0.976, 12.193], [3.449, 3.387, 15.101], [6.75, 5.894, 5.502], [2.91, 5.592, 9.397], [6.273, 6.242, 11.977], [1.043, 8.726, 6.437], [5.388, 7.744, 10.088], [2.514, 9.02, 5.878], [9.442, 9.755, 8.564], [0.83, 1.781, 9.696], [4.476, 9.098, 7.782], [1.536, 10.387, 12.7], [7.927, 3.803, 6.816], [7.653, 8.239, 13.264], [8.487, 1.21, 7.013], [0.241, 4.682, 10.747], [2.381, 1.44, 10.185], [0.017, 8.71, 9.187], [10.5, 4.65, 12.332], [3.513, 2.834, 6.222], [0.332, 10.202, 11.657], [5.56, 0.055, 11.795], [0.571, 7.324, 5.777], [4.574, 1.642, 6.595], [4.758, 7.742, 8.616], [2.065, 10.037, 14.204], [10.429, 1.015, 10.807], [5.8, 0.321, 10.213], [2.696, 0.929, 14.764], [0.358, 5.767, 6.216], [0.646, 3.318, 9.978], [0.775, 9.122, 10.541], [5.62, 6.753, 7.678], [9.351, 6.058, 8.742], [1.542, 5.615, 10.283], [9.315, 5.036, 9.984], [4.083, 9.208, 6.201], [4.211, 5.328, 10.38], [4.335, 8.113, 13.314], [9.804, 0.37, 7.435], [9.604, 7.445, 9.504], [4.896, 7.964, 5.476], [0.142, 5.61, 7.837], [4.504, 1.344, 8.2], [7.051, 0.269, 12.431], [5.445, 7.302, 14.212], [0.369, 1.413, 8.14], [4.37, 0.25, 5.777], [3.476, 2.022, 11.235], [9.456, 5.36, 5.481], [2.215, 5.406, 13.842], [3.315, 7.041, 8.782], [8.107, 9.752, 13.161], [6.821, 6.847, 13.402], [8.207, 6.273, 7.628], [3.06, 4.377, 6.536], [7.349, 2.369, 7.224], [2.986, 1.589, 16.595], [8.525, 4.959, 25.449], [5.028, 7.766, 25.504], [-0.748, 7.968, 18.829], [-0.221, 8.917, 25.073], [8.527, 10.209, 25.45], [6.776, 3.667, 25.078], [4.915, 6.676, 21.814], [-0.223, 7.448, 23.683], [-0.225, 4.923, 23.491], [1.526, 4.96, 25.445], [7.676, 3.209, 20.99], [-0.825, 3.052, 18.124], [1.527, 1.084, 23.975], [3.309, 10.185, 17.239], [6.779, 8.916, 25.078], [5.024, 2.517, 25.505], [5.026, 1.08, 23.98], [-0.224, 3.668, 25.073], [6.774, 2.196, 23.691], [1.014, 7.987, 18.108], [1.528, 6.334, 23.975], [8.921, 1.059, 18.099], [3.285, 10.173, 23.492], [4.905, 10.115, 19.772], [1.528, 7.77, 25.5], [3.282, 4.924, 23.493], [3.277, 3.667, 25.075], [1.499, 0.756, 21.856], [-0.248, 0.985, 19.704], [-0.114, 5.321, 21.294], [6.778, 7.446, 23.689], [-0.899, 9.749, 17.719], [8.222, 6.983, 17.868], [6.776, 4.92, 23.495], [1.102, 2.383, 19.241], [-0.254, -0.109, 21.431], [5.231, 10.213, 17.9], [3.28, 7.448, 23.687], [8.525, 1.081, 23.978], [1.514, 6.333, 21.782], [8.465, 0.695, 21.797], [2.308, 5.529, 19.403], [5.031, 3.82, 21.501], [6.776, 10.171, 23.495], [6.705, 0.049, 20.997], [5.026, 4.958, 25.452], [8.616, 6.177, 21.853], [8.258, 10.541, 14.622], [-0.487, 5.19, 15.868], [-0.225, 10.173, 23.491], [3.339, 0.198, 21.126], [8.53, 7.769, 25.501], [3.218, 6.942, 20.852], [3.281, 8.917, 25.076], [-0.225, 2.196, 23.684], [9.246, 4.984, 17.622], [-0.478, 5.875, 19.332], [5.087, 0.934, 21.858], [6.639, 5.649, 19.92], [5.028, 6.331, 23.979], [3.278, 2.198, 23.685], [8.526, 6.332, 23.976], [5.027, 10.207, 25.454], [1.528, 10.21, 25.443], [4.976, 1.632, 17.01], [1.525, 2.52, 25.499], [7.089, 8.687, 20.638], [6.242, 6.555, 17.948], [2.831, 8.798, 20.789], [8.527, 2.519, 25.502], [0.579, 3.614, 20.68], [5.772, 3.114, 18.975], [2.774, 1.454, 19.655], [3.781, 7.074, 12.199], [1.138, 1.296, 17.347], [0.786, 3.158, 14.459], [3.184, 5.274, 17.911], [7.279, 4.723, 17.504], [6.866, 7.041, 21.536], [6.056, 1.968, 14.264], [8.729, 2.402, 13.302], [5.165, 9.133, 12.371], [6.269, 3.185, 16.823], [7.625, 1.492, 16.532], [2.658, 3.543, 17.746], [-0.471, 8.656, 20.634], [5.845, 8.415, 17.402], [2.77, 3.116, 12.252], [2.371, 6.137, 16.756], [6.276, 3.936, 20.403], [7.71, 1.844, 14.567], [3.226, 8.882, 14.143], [7.908, 3.478, 15.357], [9.352, 4.624, 14.11], [2.27, 3.751, 13.894], [4.333, 6.551, 18.977], [7.772, 5.769, 14.053], [1.17, 9.649, 17.118], [7.253, 0.631, 19.072]]}, "run_times": ["melt and quench of 2 cells with the learned potential PET-MAD, 64 runs (172 atoms): 2,296 to 7,483 s each on 4 vCPUs (AMD EPYC, Intel Xeon).", "r²SCAN relaxation, 128 runs (172 atoms): 174 to 1,281 s each on 16 vCPUs (AMD EPYC, Intel Xeon).", "HSE06 single point, 4 runs (172 atoms): 741 to 2,002 s each on 16 vCPUs (AMD EPYC, Intel Xeon)."]}